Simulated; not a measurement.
{"formula": "Ba4Mg3Ag", "space_group": "P4/mmm", "property": "electric field gradients and quadrupole couplings", "method": {"name": "r²SCAN", "program": "dft", "known_error": "In our tests on 74 crystals, 83 quadrupole couplings of various elements lay typically 10% from the measured ones, and within 25% four times in five, though small ones can be far off."}, "notes": ["The gradients are for atoms at rest. Vzz is the tensor's principal value of largest size. A coupling is the size of eQVzz/h, for the isotope's tabulated quadrupole moment Q (Stone, IAEA, INDC(NDS)-0833, 2021). A site's number counts its element's sites in the structure's order."], "caution": "Some of these results are doubtful; see the notes after them.", "values": {"sites": {"Ba1": {"Vzz_1e21_V_per_m2": -2.01, "asymmetry": 0.0, "isotope": "137Ba", "quadrupole_coupling_size_MHz": 11.5, "highest_NQR_line_MHz": 5.73}, "Ba2": {"Vzz_1e21_V_per_m2": 1.74, "asymmetry": 0.0, "isotope": "137Ba", "quadrupole_coupling_size_MHz": 9.92, "highest_NQR_line_MHz": 4.96}, "Mg1": {"Vzz_1e21_V_per_m2": -0.07, "asymmetry": 0.0, "Vzz_axis": "along c", "isotope": "25Mg", "quadrupole_coupling_size_MHz": 0.32, "highest_NQR_line_MHz": 0.096}, "Mg2": {"Vzz_1e21_V_per_m2": 0.11, "asymmetry": 0.0, "Vzz_axis": "along c", "isotope": "25Mg", "quadrupole_coupling_size_MHz": 0.512, "highest_NQR_line_MHz": 0.154}, "Ag": {"Vzz_1e21_V_per_m2": -2.74, "asymmetry": 0.0}}}, "structure": {"cell": {"a": 4.271, "c": 17.485}, "sites": [["Ba", "2g", 0, 0, 0.1286], ["Ba", "2g", 0, 0, 0.3879], ["Mg", "1c", 0.5, 0.5, 0], ["Mg", "2h", 0.5, 0.5, 0.2565], ["Ag", "1d", 0.5, 0.5, 0.5]], "relaxed_in": "r²SCAN", "starting_structure": "a calculated one from the Alexandria database"}, "ground_state": {"method": "r²SCAN", "program": "dft", "energy_above_hull_meV_per_atom": 35, "magnetic_order": "none"}, "notes_on_the_results": {"notes": ["At Mg1, a coarser mesh of k-points changes the gradient by 9%.", "At Mg2, a coarser mesh of k-points changes the gradient by 10%.", "At Ba1, Ba2 and Ag, a coarser mesh of k-points may change the gradient by up to a quarter, or by 0.04 × 10²¹ V/m² where it is small."]}, "run_times": {"this_property": ["r²SCAN single point with electric field gradients (8 atoms, 1,350 k-points): 15 s on 16 vCPUs (AMD EPYC).", "r²SCAN single point with electric field gradients (8 atoms, 576 k-points): 31 s on 4 vCPUs (AMD EPYC).", "Together these used 6.1 vCPU-minutes."]}}